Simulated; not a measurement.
{"formula": "Cd4TeSeS2", "space_group": "I-42m", "property": "second-order optical susceptibility", "method": {"name": "r²SCAN perturbation theory to third order, for the electrons at low frequency with the ions held, on the structure from r²SCAN+rVV10", "program": "The DFT code, with our own scripts for the figures over directions", "known_error": "In our tests on CdTe, ZnGeP₂, GaAs and ZnO, whose gaps in r²SCAN are under 1.5 eV, the largest entries were 1.2, 1.2, 1.35 and 3.2 times those measured with infrared light (ZnO's by Zu et al., arXiv:2304.14532), and a smaller entry was far rougher."}, "notes": ["The response has local fields but no excitons, and keeps r²SCAN's own gap, which is about 1.1 eV on its k-mesh, though a mesh can miss the band edges.", "d is half of χ⁽²⁾, in Voigt's notation with x, y and z along a, b and c. Symmetry, and Kleinman's at low frequency, gives the entries that aren't listed, and all change sign in the inverted crystal.", "A powder's d is Kurtz and Perry's root mean square over orientations, which ignores phase matching. The largest d is a size, without its sign.", "Miller's ratio is the powder's d over the cube of the mean linear susceptibility.", "A direction in square brackets is a lattice vector's.", "The values leave out spin–orbit coupling.", "The remaining notes are on the crystal's structure and ground state.", "Without spin–orbit coupling, a narrow gap in r²SCAN+rVV10 of a compound of Sb, Te, Hg or Tl can be too wide as well as too narrow.", "With spin–orbit coupling a gap in r²SCAN+rVV10 is usually too narrow, so it needn't be nearer the real one than the gap without."], "structure": {"cell": {"a": 6.09, "c": 12.104}, "sites": [["Cd", "8i", 0.2392, 0.2392, 0.3644], ["Te", "2a", 0, 0, 0], ["Se", "2b", 0, 0, 0.5], ["S", "4d", 0, 0.5, 0.25]], "relaxed_in": "r²SCAN+rVV10", "starting_structure": "a calculated one from the Alexandria database"}, "values": {"powder_d_pm_per_V": 22.1, "largest_d_with_pump_and_harmonic_polarised_alike_pm_per_V": 30.2, "light_polarised_for_that_d": "along [221]", "d_pm_per_V": {"d14": 26.2}, "refractive_indices_for_light_polarised": {"across c": 2.521, "along c": 2.515}, "miller_ratio_pm_per_V": 0.145}, "ground_state": {"method": "r²SCAN+rVV10", "program": "dft", "energy_above_hull_meV_per_atom": 24, "magnetic_order": "none"}, "run_times": {"this_property": ["r²SCAN DFPT Raman tensors and χ⁽²⁾ with their ground state (8 atoms, 4×4×4 k-mesh, 9×9×9 k-mesh for the density and further k-points of its own for the field's response): 7.7 min on 16 vCPUs (AMD EPYC)."]}}